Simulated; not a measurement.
{"material": "amorphous SiO₂/largely crystalline HfO₂ with an oxide layer of 75% Be and 25% Tb", "family": "dipole layers between amorphous silica and largely crystalline hafnia", "design": {"dopant": "Be", "codopant": "Tb", "share": 25}, "added_cations_1e14_per_cm2": {"Be": 5.44, "Tb": 1.81}, "method": "Learned potentials made this structure. NEP89 quenched the two films, and PET-MAD relaxed them, and then, with every mass set to 25 u, melted the middle of the stack at 5000 K, held it at 3200 K for 4.5 ps, cooled it to 1400 K in 9 ps and then to 100 K, and relaxed it. r²SCAN in our DFT code at 500 eV (PAW, Γ point, dipole correction) then relaxed it for up to 12 steps, towards 0.12 eV/Å. Atoms tagged 0 stayed where the potentials put them, and those tagged 2 moved as one body. The undoped stacks' and crystalline oxides' values were calculated beforehand in our DFT code, with the same PAW files. A threshold shift is the vacuum step of a blank, which is the same stack with a layer of HfO₂, less this stack's. The learned potential is poor for open 4f shells, so it melted Y in place of Tb, and only the DFT relaxation tells the two apart. There Tb is trivalent, with its 4f electrons held in the core, so their levels are left out of the gap.", "check_against_measurements": "This method missed its check: for six elements, differences between mean shifts were 0.32 V off, where 0.25 was allowed and predicting no change gives 0.44. That supports a large change's direction, and not its size. The other quantities are unchecked. No measured shift was compared for Be. No measured shift was compared for Tb.", "limits": "There is no silicon channel, gate metal or fixed charge, and the layer was put at the interface by hand. The potentials have no explicit long-range electrostatics. PET-MAD's energies favour large dipoles more than r²SCAN's do, so it probably exaggerates differences between layers. The slab's free faces can set its gap. The melt's height is fixed by an assumed volume for each oxide, which the added thickness mostly repeats.", "note": "This is one small glass. Its step scatters from glass to glass by 0.6 to 1.2 V, depending on the layer, so only the mean of many is a prediction. A state's shares are as our DFT code divides it among the atoms, and another division would give other shares.", "caution": "Some of these results are doubtful; see the notes after them.", "zero_of_the_shifts": "The blank only adds HfO₂ to HfO₂, which should shift nothing, yet its vacuum step lies 0.26 ± 0.05 V from that of the stack with no layer, for an unknown cause. So the zero of these shifts is unsure by about that much, and those from the blank were mostly more negative than the measured ones. This layer's mean shift is negative from the blank and positive from the stack with no layer, so the calculation doesn't show which way it moves a threshold.", "threshold_shift_of_all_cells_V": {"mean": -0.131, "standard_error": 0.073, "cells": 128, "mean_from_the_stack_with_no_layer": 0.133}, "r2SCAN": {"vacuum_step_hafnia_less_silica_eV": -1.75, "slab_gap_eV": 4.149, "highest_filled_state_shares": {"Si": 0.04, "O": 0.93, "Hf": 0.0, "Be": 0.04, "Tb": 0.0}, "lowest_empty_state_shares": {"Si": 0.0, "O": 0.38, "Hf": 0.62, "Be": 0.0, "Tb": 0.0}, "threshold_shift_V": 0.358, "largest_force_left_eV_per_angstrom": 0.112, "dopants": {"Be": {"effective_coordination_number": 3.08, "oxygen_bond_angstrom": 1.549, "share_of_its_oxygens_on_Si": 0.79, "share_of_its_oxygens_on_Hf": 0.29}, "Tb": {"effective_coordination_number": 4.96, "oxygen_bond_angstrom": 2.309, "share_of_its_oxygens_on_Si": 0.5, "share_of_its_oxygens_on_Hf": 0.7}}, "Si_O_Si_bridges": 39, "oxygens_on_one_Si": 18, "O_O_bonds": 0}, "structure_from_the_learned_potentials": {"cell_angstrom": [10.5, 10.5, 28.0], "elements": "Si O O O O O O O O O Si Si O Si O O O O O Si O O Si Si Si O O Si O O O O O Si Si Si Si O O O Si O Si O O Si O Si O O O O O O O Si Si O O Si O Si Si O O Si O O O O O Si Hf Hf O Hf Hf O O O Hf O Hf O O O O O O O O O O O Hf Hf O O O O O O O O O O O Hf O O O Hf O Hf Hf O Hf O O Hf O Hf Hf O O Hf O O Hf O O Hf Hf O Hf O O O Hf O Hf O O Hf Be Be Tb Be O O O O O Be O Be O Be Tb O O", "tags": "01001000000011111010000110011010001111010101011010101011001001100001111011121212221222222221112211222112122112121211121212221112211121211112122111111111111111111", "positions_angstrom": [[1.001, 0.464, 6.23], [0.815, 9.03, 9.772], [0.733, 9.462, 5.603], [10.414, 1.648, 5.888], [2.957, 7.62, 10.709], [9.079, 9.995, 8.567], [3.467, 5.588, 7.442], [7.79, 6.24, 5.242], [2.524, 7.428, 5.616], [0.857, 7.606, 7.554], [3.625, 1.691, 6.693], [9.263, 5.832, 5.824], [9.675, 10.454, 12.393], [4.195, 8.61, 11.184], [5.262, 4.163, 9.975], [8.312, 4.76, 9.824], [8.213, 7.09, 11.184], [1.061, 4.887, 7.791], [1.334, 1.285, 12.589], [0.24, 6.236, 8.184], [2.949, 3.075, 7.18], [9.174, 3.035, 7.921], [0.988, 7.881, 5.952], [8.068, 5.497, 11.288], [10.332, 3.963, 12.551], [4.939, 6.402, 5.293], [7.831, 2.153, 5.863], [10.445, 1.212, 11.733], [0.71, 6.394, 9.817], [4.55, 7.909, 7.374], [4.856, 1.565, 10.267], [6.599, 3.22, 7.921], [0.977, 0.293, 7.835], [2.572, 4.368, 8.054], [4.892, 3.419, 15.161], [0.1, 10.296, 9.082], [3.918, 9.548, 14.065], [7.442, 9.347, 10.507], [10.41, 6.859, 5.232], [3.605, 9.466, 12.45], [3.802, 6.824, 6.409], [7.378, 2.457, 10.132], [9.294, 2.764, 6.298], [0.128, 0.996, 10.154], [5.089, 1.95, 6.026], [7.192, 8.277, 11.696], [2.595, 4.245, 9.636], [7.906, 3.385, 8.898], [9.013, 4.988, 12.554], [3.947, 0.714, 7.927], [5.596, 2.041, 14.618], [9.305, 6.053, 7.448], [7.69, 8.73, 13.187], [6.349, 5.993, 7.403], [1.051, 4.59, 11.779], [5.824, 2.806, 10.571], [7.565, 9.588, 8.897], [6.233, 4.165, 5.467], [0.763, 7.9, 12.128], [6.339, 5.727, 5.797], [6.504, 0.295, 8.672], [4.946, 0.397, 9.155], [1.317, 7.787, 10.658], [2.498, 0.951, 5.782], [7.126, 8.416, 7.878], [6.422, 2.822, 6.334], [9.533, 4.225, 5.572], [6.499, 5.39, 11.748], [5.649, 6.906, 9.617], [9.698, 2.628, 11.899], [4.488, 9.542, 9.899], [5.906, 7.376, 8.109], [1.609, 5.223, 18.429], [8.747, 3.092, 18.527], [2.632, 6.998, 17.875], [8.761, 7.035, 22.34], [6.221, 0.287, 17.791], [1.757, 8.29, 20.755], [8.62, 4.358, 16.908], [1.76, 0.315, 20.95], [3.51, 9.702, 21.239], [5.26, 8.29, 20.757], [5.37, 7.896, 18.621], [0.013, 5.886, 22.763], [3.51, 3.079, 22.71], [8.76, 5.563, 20.953], [0.01, 8.325, 22.712], [5.258, 3.039, 20.754], [7.006, 3.078, 22.709], [7.009, 8.328, 22.715], [3.511, 0.639, 22.764], [2.983, 0.296, 14.509], [9.563, 1.512, 17.723], [7.32, 6.906, 18.587], [3.51, 4.45, 21.239], [0.01, 9.7, 21.241], [7.32, 0.839, 13.463], [7.165, 0.318, 16.06], [0.01, 3.077, 22.708], [7.009, 0.638, 22.768], [1.76, 3.04, 20.754], [3.628, 9.221, 19.074], [8.699, 8.832, 17.05], [3.511, 5.888, 22.766], [4.576, 1.379, 17.95], [8.759, 8.29, 20.757], [5.262, 0.314, 20.949], [9.998, 10.416, 16.69], [6.922, 9.472, 19.179], [5.259, 5.564, 20.95], [5.374, 4.625, 14.198], [7.009, 9.7, 21.244], [10.489, 4.221, 19.086], [1.761, 7.035, 22.337], [5.148, 3.121, 18.604], [5.82, 8.826, 16.949], [7.355, 8.724, 15.385], [8.759, 0.314, 20.954], [0.262, 3.707, 14.109], [5.26, 1.785, 22.337], [0.591, 0.983, 15.423], [8.76, 1.786, 22.339], [5.259, 7.035, 22.339], [7.008, 5.889, 22.763], [5.471, 9.71, 14.498], [1.873, 1.976, 14.405], [7.016, 1.928, 18.602], [0.01, 0.638, 22.764], [1.761, 1.787, 22.337], [0.253, 6.937, 18.715], [1.236, 9.035, 16.724], [1.748, 8.607, 18.683], [7.008, 4.451, 21.239], [7.657, 6.689, 15.664], [0.011, 4.451, 21.238], [5.531, 3.792, 16.658], [6.913, 4.338, 19.005], [5.916, 2.969, 12.217], [9.012, 7.932, 18.773], [1.763, 5.565, 20.947], [6.829, 5.505, 17.154], [3.506, 8.329, 22.709], [8.759, 3.04, 20.755], [1.964, 7.264, 15.915], [8.427, 10.267, 13.341], [6.413, 1.987, 13.26], [9.771, 5.376, 15.285], [6.338, 0.623, 14.746], [10.442, 9.574, 19.036], [9.177, 9.743, 14.824], [5.079, 6.257, 17.621], [3.397, 4.29, 19.02], [3.292, 3.184, 15.176], [5.85, 4.442, 12.792], [3.19, 8.195, 14.685], [5.621, 5.567, 10.313], [0.342, 7.252, 14.841], [1.56, 4.924, 10.442], [0.635, 9.294, 13.676], [1.23, 5.311, 16.48], [5.574, 8.031, 11.854]]}, "structure_after_r2SCAN": {"cell_angstrom": [10.5, 10.5, 28.0], "elements": "Si O O O O O O O O O Si Si O Si O O O O O Si O O Si Si Si O O Si O O O O O Si Si Si Si O O O Si O Si O O Si O Si O O O O O O O Si Si O O Si O Si Si O O Si O O O O O Si Hf Hf O Hf Hf O O O Hf O Hf O O O O O O O O O O O Hf Hf O O O O O O O O O O O Hf O O O Hf O Hf Hf O Hf O O Hf O Hf Hf O O Hf O O Hf O O Hf Hf O Hf O O O Hf O Hf O O Hf Be Be Tb Be O O O O O Be O Be O Be Tb O O", "tags": "01001000000011111010000110011010001111010101011010101011001001100001111011121212221222222221112211222112122112121211121212221112211121211112122111111111111111111", "positions_angstrom": [[1.001, 0.464, 6.23], [0.789, 9.03, 9.776], [0.733, 9.462, 5.603], [10.414, 1.648, 5.888], [2.893, 7.578, 10.656], [9.079, 9.995, 8.567], [3.467, 5.588, 7.442], [7.79, 6.24, 5.242], [2.524, 7.428, 5.616], [0.857, 7.606, 7.554], [3.625, 1.691, 6.693], [9.263, 5.832, 5.824], [9.46, 10.343, 12.334], [4.092, 8.595, 11.145], [5.236, 4.132, 9.938], [8.273, 4.75, 9.835], [8.141, 7.063, 11.194], [1.061, 4.887, 7.791], [1.089, 1.171, 12.638], [0.24, 6.236, 8.184], [2.949, 3.075, 7.18], [9.174, 3.035, 7.921], [0.988, 7.881, 5.952], [7.977, 5.477, 11.288], [10.154, 3.844, 12.514], [4.939, 6.402, 5.293], [7.831, 2.153, 5.863], [10.236, 1.12, 11.73], [0.651, 6.375, 9.816], [4.55, 7.909, 7.374], [4.854, 1.526, 10.273], [6.599, 3.22, 7.921], [0.977, 0.293, 7.835], [2.572, 4.368, 8.054], [4.657, 3.355, 15.06], [0.092, 10.299, 9.079], [3.664, 9.496, 14.016], [7.374, 9.308, 10.491], [10.41, 6.859, 5.232], [3.445, 9.432, 12.392], [3.802, 6.824, 6.409], [7.365, 2.439, 10.112], [9.294, 2.764, 6.298], [0.05, 0.989, 10.162], [5.089, 1.95, 6.026], [7.068, 8.226, 11.652], [2.574, 4.25, 9.64], [7.906, 3.385, 8.898], [8.877, 4.923, 12.572], [3.947, 0.714, 7.927], [5.365, 1.973, 14.538], [9.305, 6.053, 7.448], [7.509, 8.66, 13.161], [6.349, 5.993, 7.403], [0.845, 4.41, 11.664], [5.81, 2.783, 10.54], [7.565, 9.588, 8.897], [6.233, 4.165, 5.467], [0.694, 7.853, 12.111], [6.339, 5.727, 5.797], [6.504, 0.295, 8.672], [4.938, 0.374, 9.148], [1.258, 7.765, 10.647], [2.498, 0.951, 5.782], [7.126, 8.416, 7.878], [6.422, 2.822, 6.334], [9.533, 4.225, 5.572], [6.405, 5.382, 11.74], [5.653, 6.884, 9.606], [9.451, 2.513, 11.936], [4.442, 9.522, 9.873], [5.906, 7.376, 8.109], [1.183, 5.123, 18.366], [8.316, 3.025, 18.433], [2.222, 6.883, 17.846], [8.315, 6.93, 22.237], [5.816, 0.213, 17.68], [1.311, 8.184, 20.653], [8.219, 4.277, 16.802], [1.314, 0.21, 20.848], [3.064, 9.597, 21.137], [4.813, 8.185, 20.655], [4.951, 7.813, 18.485], [-0.433, 5.78, 22.661], [3.063, 2.974, 22.608], [8.314, 5.458, 20.851], [-0.436, 8.22, 22.61], [4.812, 2.934, 20.652], [6.56, 2.972, 22.607], [6.563, 8.223, 22.612], [3.065, 0.534, 22.661], [2.764, 0.253, 14.474], [9.16, 1.456, 17.665], [6.894, 6.817, 18.482], [3.064, 4.345, 21.136], [-0.436, 9.595, 21.139], [7.098, 0.742, 13.426], [6.882, 0.245, 16.018], [-0.436, 2.972, 22.606], [6.563, 0.533, 22.666], [1.314, 2.935, 20.652], [3.203, 9.14, 18.966], [8.35, 8.739, 16.966], [3.064, 5.783, 22.664], [4.167, 1.313, 17.798], [8.313, 8.185, 20.655], [4.816, 0.209, 20.847], [9.65, 10.358, 16.661], [6.482, 9.386, 19.077], [4.813, 5.459, 20.848], [5.252, 4.564, 14.158], [6.563, 9.595, 21.141], [10.047, 4.132, 18.997], [1.315, 6.93, 22.235], [4.737, 3.03, 18.506], [5.447, 8.759, 16.842], [7.064, 8.642, 15.308], [8.313, 0.208, 20.852], [0.089, 3.61, 14.068], [4.814, 1.68, 22.235], [0.373, 0.92, 15.501], [8.314, 1.681, 22.236], [4.813, 6.93, 22.237], [6.562, 5.784, 22.661], [5.223, 9.633, 14.435], [1.609, 1.913, 14.42], [6.591, 1.837, 18.53], [-0.436, 0.533, 22.662], [1.315, 1.682, 22.235], [-0.184, 6.833, 18.632], [0.878, 8.902, 16.627], [1.333, 8.509, 18.585], [6.562, 4.346, 21.136], [7.332, 6.62, 15.576], [-0.435, 4.346, 21.136], [5.202, 3.702, 16.584], [6.485, 4.266, 18.909], [5.876, 2.957, 12.184], [8.589, 7.829, 18.68], [1.316, 5.46, 20.845], [6.443, 5.434, 17.029], [3.06, 8.224, 22.607], [8.313, 2.934, 20.653], [1.664, 7.138, 15.843], [8.222, 10.185, 13.316], [6.238, 1.917, 13.216], [9.43, 5.284, 15.174], [6.094, 0.547, 14.684], [10.018, 9.479, 18.93], [8.933, 9.705, 14.79], [4.671, 6.218, 17.398], [2.983, 4.198, 18.926], [3.058, 3.176, 15.028], [5.76, 4.409, 12.759], [2.855, 8.173, 14.621], [5.56, 5.542, 10.278], [0.06, 7.154, 14.761], [1.462, 4.856, 10.407], [0.434, 9.236, 13.691], [0.842, 5.216, 16.419], [5.452, 7.995, 11.816]]}, "notes_on_the_results": {"known_limit": "Where our DFT code holds a lanthanide's 4f shell in the core, it uses pslibrary's PAW files with an added f projector. That projector was set by agreement with VASP, so a repeat in VASP isn't wholly independent. "}, "run_times": ["melt and quench of 2 cells with the learned potential PET-MAD, 64 runs (161 atoms): 2,638 to 6,477 s each on 4 vCPUs (AMD EPYC, Intel Xeon).", "r²SCAN relaxation in our DFT code, 128 runs (161 atoms): 132 to 972 s each on 16 vCPUs (AMD EPYC, Intel Xeon).", "HSE06 single point in our DFT code, 4 runs (161 atoms): 801 to 875 s each on 16 vCPUs (AMD EPYC, Intel Xeon)."]}